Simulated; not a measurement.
{"formula": "TlSbS2", "space_group": "P-1", "property": "relaxed structure and ground state", "method": {"name": "AM05", "program": "VASP 6.6.1", "in_general": "The crystal is relaxed with density functional theory in VASP, a plane-wave PAW code, using AM05, a GGA functional, with spin. DFT starts from a learned potential's guess (PET-MAD or PET-OMat) where that lies near the starting structure, and from the starting structure too where the guess goes far. A few collinear magnetic orders are tried wherever a moment survives, and the relaxation keeps the starting symmetry unless such an order lowers it. All this is at 0 K, for perfectly ordered crystals, without zero-point energy, spin–orbit coupling, a Hubbard U or long-range dispersion forces. VASP gives the energies, forces and stresses, and our own optimiser moves the atoms and the cell, with the stress corrected for the finite cutoff.", "caveats": ["Spin–orbit coupling, which is left out, may narrow this gap. In our tests on 202 insulators with thallium, pooled over methods from PBE and r²SCAN to hybrids and G₀W₀, it took 0.15 eV off the gap in the median, and up to 1.0."]}, "structure": {"cell": {"a": 6.177, "b": 6.443, "c": 11.748, "alpha": 102.41, "beta": 96.58, "gamma": 105.5}, "sites": [["Tl", "2i", 0.0683, 0.3032, 0.1672], ["Tl", "2i", 0.4004, 0.7204, 0.5826], ["Sb", "2i", 0.1115, 0.215, 0.6581], ["Sb", "2i", 0.4603, 0.789, 0.0903], ["S", "2i", 0.0844, 0.1823, 0.4076], ["S", "2i", 0.1399, 0.2152, 0.8837], ["S", "2i", 0.4809, 0.8094, 0.8617], ["S", "2i", 0.4877, 0.7871, 0.326]], "relaxed_in": "AM05", "starting_structure": "a measured one from the Crystallography Open Database", "before_relaxation": {"space_group": "P-1", "cell": {"a": 6.123, "b": 6.293, "c": 11.838, "alpha": 101.34, "beta": 98.39, "gamma": 103.21}, "sites": [["Tl", "2i", 0.0616, 0.3084, 0.1619], ["Tl", "2i", 0.3944, 0.7154, 0.582], ["Sb", "2i", 0.0961, 0.2163, 0.6583], ["Sb", "2i", 0.4641, 0.7844, 0.093], ["S", "2i", 0.088, 0.18, 0.4044], ["S", "2i", 0.132, 0.221, 0.8806], ["S", "2i", 0.485, 0.811, 0.8603], ["S", "2i", 0.499, 0.778, 0.3231]]}}, "values": {"volume_Å3_per_atom": 27.04, "density_g_per_cm3": 5.99, "band_gap_eV": 1.29, "least_direct_gap_eV": 1.33, "magnetic_order": "none"}, "measured": ["Measured at an unlisted temperature: a = 6.123 Å, b = 6.293 Å, c = 11.838 Å, α = 101.34°, β = 98.39° and γ = 103.21° (Rey et al., Acta Crystallographica C, 1983; COD 9007704). The relaxed volume is 1.4% larger. In the measured cell, the relaxed fractional coordinates put every atom within 0.11 Å of its measured place."], "notes_on_the_results": {"notes": ["Relaxed TlSbS₂: space group P-1, 16 atoms in the primitive cell, 27.04 Å³ per atom, 5.99 g/cm³", "Neighbours: Tl1 has 6 S at 3.08 to 3.46 Å [1 more S at 3.79 Å]. Tl2 has 6 S at 2.98 to 3.53 Å, 1 Sb at 3.62 Å and 1 Tl at 3.66 Å [1 more S at 3.86 Å]. Sb1 has 4 S at 2.43 to 2.89 Å and 1 Tl at 3.62 Å [SbS₄, with angles of 84 to 176°]. Sb2 has 4 S at 2.44 to 2.76 Å [SbS₄, all to one side, with angles of 86 to 174°]. S1 has 2 Sb at 2.43 and 2.89 Å and 4 Tl at 3.06 to 3.53 Å. S2 has 2 Sb at 2.46 and 2.64 Å (94° apart) and 2 Tl at 3.14 and 3.36 Å. S3 and S4 have 2 Sb at 2.44 to 2.76 Å and 3 Tl at 2.98 to 3.46 Å. The shortest Sb–Sb distance is 3.74 Å.", "DFT ends in this structure both from the starting structure and from a learned potential's guess.", "Elemental S couldn't be calculated in AM05, so there is no formation energy.", "Magnetism: no moments survive from a start with parallel spins.", "Band gap (AM05): 1.29 eV, indirect, from a point near k = (−0.44, 0.11, 0.12) to a point near k = (0.41, −0.36, 0.26). At their nearest, the two edges' k-points lie 0.30 Å⁻¹ apart. The least direct gap is 1.33 eV, at a point near k = (−0.44, 0.11, 0.16). Spin–orbit coupling, which is left out, may narrow this gap. In our tests on 202 insulators with thallium, pooled over methods from PBE and r²SCAN to hybrids and G₀W₀, it took 0.15 eV off the gap in the median, and up to 1.0. Here k is in the reciprocal axes of the conventional cell."]}, "run_times": {"this_calculation": ["VASP, AM05 single point, 2 runs (16 atoms, 18 k-points, spin-polarised, light settings): 1.7 min each on 32 vCPUs (Intel Xeon).", "The learned potential PET-OMat, finite-difference Hessian to precondition DFT's relaxation, 4 runs (16 atoms): 11 to 13 s each on 4 vCPUs (AMD EPYC), summing to 47 s.", "VASP, AM05 relaxation, 4 runs (16 atoms): from 3.9 min (8 k-points, 5 steps) to 15 min (18 k-points, 10 steps) on 32 vCPUs, summing to 35 min.", "VASP, AM05 single point with band energies (16 atoms, 24 k-points, bands at 258 k-points): 21 min on 32 vCPUs (Intel Xeon).", "Together these used 32 vCPU-hours."]}}